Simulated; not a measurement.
{"formula": "AgC6F5", "space_group": "Cmcm", "property": "Seebeck coefficient against doping and temperature", "of": {"carriers": "holes"}, "method": {"name": "Boltzmann equation at a constant relaxation time, on HSE06's bands with spin–orbit coupling, as our own script fitted them to its levels and r²SCAN's", "program": "The DFT code and BoltzTraP2 26.3.1"}, "notes": ["BoltzTraP2 interpolated the bands from 278 k-points that symmetry leaves distinct, and misses further points near the edges by about 2 meV.", "Each mass is that of one parabolic band with as many holes and the same conductivity or Seebeck coefficient.", "While one sign of carrier conducts, the coefficient depends on how the relaxation time changes with energy, and not on its length. The second set of values has scattering in proportion to the density of states, which in doped crystals missed measurements by more, nearly always falling short, and sometimes had the wrong sign.", "The highest power factor is sought among the dopings of 10¹⁷ to 10²¹ per cm³ that give the coefficient the carriers' own sign, and leave the Fermi level within 0.5 eV of the gap.", "Doping only moves the Fermi level in the static crystal's bands, which is crude at 10²¹ per cm³. Phonon drag and polarons are left out, and whether the crystal can be so doped or so heated isn't calculated.", "The remaining notes are on the crystal's structure and ground state.", "r²SCAN+rVV10 puts Cu's and Ag's filled d levels too high, so such a compound's gap is typically 1 to 2 eV too narrow, and can close."], "caution": "Some of these results are doubtful; see the notes after them.", "values": {"net_doping_per_cm3": [1e+18, 1e+19, 1e+20, 1e+21], "seebeck_coefficient_microvolt_per_K": {"300 K": [535, 339, 158, 32], "600 K": [624, 426, 233, 62], "900 K": [667, 469, 272, 87]}, "seebeck_coefficient_with_scattering_by_density_of_states_microvolt_per_K": {"300 K": [480, 285, 111, 12], "600 K": [570, 373, 183, 38], "900 K": [621, 423, 229, 61]}, "seebeck_coefficient_by_axis_microvolt_per_K": {"a": {"300 K": [526, 328, 139, -4], "600 K": [590, 391, 195, 27], "900 K": [639, 441, 246, 113]}, "b": {"300 K": [532, 336, 155, 19], "600 K": [615, 417, 222, 32], "900 K": [648, 450, 252, 47]}, "c": {"300 K": [540, 343, 163, 46], "600 K": [637, 439, 247, 85], "900 K": [687, 488, 293, 111]}}, "conductivity_over_relaxation_time_1e18_per_ohm_m_s": {"300 K": [0.03, 0.29, 2.9, 22], "600 K": [0.027, 0.27, 2.6, 20], "900 K": [0.023, 0.23, 2.3, 17]}, "conductivity_over_relaxation_time_by_axis_1e18_per_ohm_m_s": {"a": {"300 K": [0.0042, 0.041, 0.39, 1.3], "600 K": [0.0031, 0.031, 0.29, 1.2], "900 K": [0.0023, 0.023, 0.22, 1.2]}, "b": {"300 K": [0.046, 0.46, 4.4, 30], "600 K": [0.04, 0.4, 3.8, 25], "900 K": [0.033, 0.32, 3.1, 20]}, "c": {"300 K": [0.039, 0.38, 3.8, 34], "600 K": [0.037, 0.37, 3.7, 33], "900 K": [0.035, 0.35, 3.5, 31]}}, "fermi_level_below_the_valence_band_top_eV": {"300 K": [-0.1, -0.03, 0.04, 0.22], "600 K": [-0.25, -0.13, 0.0, 0.21], "900 K": [-0.43, -0.25, -0.06, 0.2]}, "conductivity_mass_in_electron_masses": {"300 K": [0.95, 0.96, 0.98, 1.3], "600 K": [1.1, 1.1, 1.1, 1.4], "900 K": [1.2, 1.2, 1.2, 1.6]}, "seebeck_mass_in_electron_masses": {"300 K": [1.4, 1.4, 1.4, 1.1], "600 K": [1.4, 1.4, 1.4, 1.1], "900 K": [1.3, 1.3, 1.3, 1.0]}, "highest_power_factor_over_relaxation_time_1e10_W_per_m_K2_s": {"300 K": 7.3, "600 K": 16, "900 K": 21}, "doping_at_that_power_factor_per_cm3": {"300 K": 2e+20, "600 K": 2e+20, "900 K": 3e+20}, "seebeck_coefficient_at_that_power_factor_microvolt_per_K": {"300 K": 128, "600 K": 164, "900 K": 177}, "gap_of_these_bands_eV": 3.98}, "structure": {"cell": {"a": 9.677, "b": 11.279, "c": 5.517}, "sites": [["Ag", "4a", 0, 0, 0], ["C", "4c", 0, 0.1503, 0.25], ["C", "4c", 0, 0.4008, 0.25], ["C", "8g", 0.1216, 0.2168, 0.25], ["C", "8g", 0.1239, 0.3393, 0.25], ["F", "4c", 0, 0.5186, 0.25], ["F", "8g", 0.2429, 0.3996, 0.25], ["F", "8g", 0.245, 0.1619, 0.25]], "relaxed_in": "r²SCAN+rVV10", "starting_structure": "a measured one from the Crystallography Open Database"}, "ground_state": {"method": "r²SCAN+rVV10", "program": "dft", "energy_above_hull_meV_per_atom": 391, "magnetic_order": "none"}, "notes_on_the_results": {"notes": ["The bands are r²SCAN's, corrected by a fit to HSE06's own levels at 38 k-points. Near the edges the fit misses a point that is left out of it by about 2 meV, on average.", "The bands have a gap of 3.98 eV, against a gap of 3.16 eV in r²SCAN with spin–orbit coupling.", "Within 0.3 eV of their top, the valence bands have maxima at the zone-boundary point k = (0, 1, 0) (one valley). Here k is in the reciprocal axes of the conventional cell. Valleys with a barrier of under 15 meV between them count as one.", "The values without an axis are for grains of all orientations side by side. It can conduct under 5% as well along a as it does at best, so the coefficient there is of little use."], "on_the_method": {"known_error": "In our only tests with gaps over 1 eV in r²SCAN, on three oxides and TiCoSb, whose gaps reach 2.2 eV, it fell short of all 14 measured coefficients, typically by a third."}}, "run_times": {"this_property": ["r²SCAN single point, 2 runs (24 atoms): 12 s (32 k-points) and 21 s (128 k-points) on 4 vCPUs (AMD EPYC).", "r²SCAN single point with band energies (24 atoms, 32 k-points, bands at 56 k-points): 11 s on 16 vCPUs (AMD EPYC).", "r²SCAN single point with band energies, 2 runs (24 atoms, 32 k-points): 14 s (bands at 15 k-points) and 16 s (bands at 21 k-points) on 4 vCPUs (AMD EPYC).", "r²SCAN+SOC single point with band energies, 8 runs (24 atoms, 32 k-points): from 9 s (bands at 4 k-points) to 51 s (bands at 86 k-points) on 16 vCPUs, summing to 3.6 min.", "Gaussian-process model of a hybrid's correction to the bands, 3 runs: 1 to 2 s each on 4 vCPUs (Intel Xeon), summing to 4 s.", "HSE06+SOC single point with band energies, 4 runs (24 atoms, 3×3×3 k-mesh, light settings): from 1.7 min (bands at 6 k-points) to 2.0 min (bands at 9 k-points) on 32 vCPUs (AMD EPYC), summing to 7.2 min.", "BoltzTraP2, band interpolation and Boltzmann transport (24 atoms, 10 bands, 278 irreducible k-points): 4 s on 4 vCPUs (Intel Xeon).", "BoltzTraP2, band interpolation and search for valleys (24 atoms, 10 bands, 278 irreducible k-points): 2 s on 4 vCPUs (Intel Xeon).", "Together these used 4.9 vCPU-hours."]}}